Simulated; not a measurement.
{"formula": "Ag2Rh3O8", "space_group": "C2/m", "property": "orbital make-up of the electronic states", "method": {"name": "r²SCAN, with Löwdin's projections of the states", "program": "our DFT code", "known_error": "In our tests on 61 crystals, our DFT code and VASP agreed within 0.05 eV on a centre and 1 point on a share nine times in ten, but another choice of orbitals often changes a share by 10 to 60% of itself, and typically moves a centre by 0.1 eV, or by 0.3 for an early metal's d and 0.7 for a metal's p."}, "notes": ["Our DFT code projects the states on free atoms' orbitals, made orthogonal by Löwdin's method, and our own script averages over energy, so counts and shares are approximate.", "A shell's centre is the mean energy of the middle 80% of its filled states, over all its element's atoms, and its marks are the means around their 10% and 90% points. Its count includes its share of the bonds, so a formally empty shell has one too.", "What a shell has below the lowest energy that is counted, as in the 2s bands of N, O and F, is left out, so its count can be short.", "Energies are from the Fermi level, and states are counted down to −12 eV. A shell may have gaps between its marks, so its centre is a mean and needn't be a level. Weight in a distant band can pull a mark far out, and the centre too.", "Densities of states are of both spins, and are converged to about 5%, except beside narrow peaks and in dips. Those at the Fermi level are averaged over about 0.1 eV, so beside a steep edge they take in its tail.", "The rest of the states lies in shells that aren't named, such as most elements' outer s, or in no orbital, as between the atoms. Most metals' empty p shells aren't projected on, so their neighbours' counts and shares take in part of that weight.", "The remaining notes are on the crystal's structure and ground state.", "Without a U, r²SCAN can turn an insulating oxide or halide with moments into a metal.", "r²SCAN can give a metal moments that are too large, or that the real one lacks, and can choose the wrong order."], "caution": "The crystal's structure or ground state is in some doubt; see the notes after the results.", "values": {"filled_shells": {"Ag 4d": {"electrons_per_atom": 9.6, "centre_eV": -2.62, "lower_mark_eV": -4.8, "upper_mark_eV": -1.1}, "Rh 4d": {"electrons_per_atom": 6.9, "centre_eV": -3.49, "lower_mark_eV": -6.8, "upper_mark_eV": -0.5}, "O 2p": {"electrons_per_atom": 4.8, "centre_eV": -4.04, "lower_mark_eV": -6.6, "upper_mark_eV": -0.9}}, "states_at_the_fermi_level_per_eV_per_atom": 0.56, "mean_states_per_eV_per_atom_in_ranges_from_the_fermi_level": {"−1.5 to 0 eV": 0.85, "−0.3 to 0 eV": 0.69, "0 to 0.3 eV": 0.44, "0 to 1.5 eV": 0.26}, "shares_at_the_fermi_level_percent": {"O 2p": 44, "Rh 4d": 39, "Ag 4d": 13, "the rest": 4}, "states_at_the_fermi_level_per_eV_per_atom_of_its_element": {"Ag 4d": 0.48, "Rh 4d": 0.95, "O 2p": 0.4}}, "structure": {"cell": {"a": 11.559, "b": 6.091, "c": 5.229, "beta": 118.11}, "sites": [["Ag", "4i", 0.3018, 0, 0.797], ["Rh", "2a", 0, 0, 0], ["Rh", "4h", 0, 0.2574, 0.5], ["O", "4i", 0.0996, 0, 0.7677], ["O", "4i", 0.3912, 0, 0.2747], ["O", "8j", 0.0984, 0.2229, 0.2898]], "relaxed_in": "r²SCAN", "starting_structure": "a calculated one from the Alexandria database"}, "ground_state": {"method": "r²SCAN", "program": "our DFT code", "energy_above_hull_meV_per_atom": 103, "magnetic_order": "ferromagnetic", "kind_of_order_is_decided_in_this_method": false}, "notes_on_the_results": {"notes": ["Within 1.5 eV of the Fermi level the density of states, per eV and atom and averaged over about 0.1 eV, is highest (1.07) at −0.65 eV. Within 1.5 eV of the Fermi level it is lowest (0.000) at +1.45 eV.", "The remaining notes are on the crystal's structure and ground state.", "Started from a learned potential's guess instead, DFT relaxes the crystal into another form, with space group C2/m and 12.40 Å³ per atom, which is 8 meV per atom lower, and which the energy above the hull doesn't count.", "In its magnetic order, a distortion shifts atoms by up to 0.02 Å, which is averaged out in the structure that is given.", "The ground state leaves out spin–orbit coupling, which is strong on Rh, and can change or remove the moments, and with them the order and any gap."]}, "run_times": {"this_property": ["Our DFT code, r²SCAN single point with density of states (13 atoms, 392 k-points, 2,366-point k-mesh for the density of states, spin-polarised): 2.8 min on 16 vCPUs (AMD EPYC)."]}}